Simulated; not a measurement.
{"formula": "Tl3InF6", "space_group": "Fm-3m", "property": "effective masses", "method": {"name": "r²SCAN without spin–orbit coupling or phonons, as the bare bands' conductivity masses, averaged over each edge's carriers at 300 K", "program": "The DFT code and BoltzTraP2 26.3.1", "known_error": "Without spin–orbit coupling, masses in compounds of Tl, Pb, Bi, Po or At can be far off, and in our tests on two lead chalcogenides were about four times the measured ones or more."}, "notes": ["The distance to the next band is the least at one k-point, among the states within 0.1 eV of the edge.", "Spin–orbit coupling on its heavy atoms can change the masses markedly.", "The remaining notes are on the crystal's structure and ground state.", "Without spin–orbit coupling, the gap in r²SCAN of a halide of Tl or Pb is typically about 10% too narrow.", "With spin–orbit coupling a gap in r²SCAN is usually too narrow, so it needn't be nearer the real one than the gap without."], "structure": {"cell": {"a": 9.303}, "sites": [["Tl", "4a", 0, 0, 0], ["Tl", "8c", 0.25, 0.25, 0.25], ["In", "4b", 0.5, 0.5, 0.5], ["F", "24e", 0.2776, 0, 0]], "relaxed_in": "r²SCAN", "starting_structure": "a calculated one from the Materials Cloud three-dimensional crystals database, as copied in the data set Massive Atomic Diversity"}, "values": {"electron_mass_mₑ": 0.72, "electron_density_of_states_mass_mₑ": 2.3, "effective_density_of_conduction_states_at_300_K_per_cm3": 8.7e+19, "conduction_bottom_at": "W", "distance_to_the_next_conduction_band_eV": 0.82, "hole_mass_mₑ": 1.8, "hole_density_of_states_mass_mₑ": 6.4, "effective_density_of_valence_states_at_300_K_per_cm3": 4e+20, "valence_top_at": "X", "distance_to_the_next_valence_band_eV": 2.14}, "ground_state": {"method": "r²SCAN", "program": "dft", "energy_above_hull_meV_per_atom": 54, "magnetic_order": "none"}, "notes_on_the_results": {"notes": ["The remaining notes are on the crystal's structure and ground state.", "Another structure of this formula, one from Alexandria in space group P2_1/c, lies 54 meV per atom below the crystal."]}, "run_times": {"this_property": ["r²SCAN single point with band energies, 2 runs (10 atoms, 4×4×4 k-mesh): 8 s (bands at 81 k-points) and 10 s (bands at 20 k-points) on 4 vCPUs (AMD EPYC).", "r²SCAN single point with band energies, 3 runs (10 atoms, 4×4×4 k-mesh): from 7 s (bands at 188 k-points) to 10 s (bands at 320 k-points) on 16 vCPUs (AMD EPYC), summing to 24 s.", "BoltzTraP2, band interpolation and Boltzmann transport (10 atoms, 2 bands, 265 irreducible k-points): 4 s on 4 vCPUs (Intel Xeon).", "Together these used 7.9 vCPU-minutes."]}}